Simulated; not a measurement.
{"formula": "CuFeCr2O7", "space_group": "P1", "property": "magnetic ground state among collinear orders", "method": {"name": "r²SCAN+U (U = 2.5 eV on Fe and 1 eV on Cr)", "program": "dft", "known_error": "On oxides and halides with a U in our tests, it told rightly whether a magnet has a net moment or is an antiferromagnet in 158 of 184, missed measured ordered moments by 0.3 μB on average, and gave an order to 10 of 11 that really have none. Its competing phases and elements may have used any of our builds. Put on one zero, their energies agreed within 0.13 meV per atom in nine of ten, but about one magnetic run in fifty ended in another state."}, "notes": ["The moments are spins alone, and a site's is that within a sphere whose radius is about 0.4 of its atom's shortest bond.", "A label such as Cr1 counts that element's sites, in the structure's order.", "r²SCAN binds monovalent Cu in oxides too weakly against divalent Cu and the metal, by about 0.1 eV for each Cu atom in our test against measurement. So it makes Cu₂O unstable against CuO and Cu, though the real one is stable."], "caution": "Some of these results are doubtful; see the notes after them.", "values": {"magnetic_order": "ferrimagnetic", "kind_of_order_is_decided_in_this_method": true, "net_moment_μB_per_formula_unit": 3.0, "magnetisation_T": 0.27, "site_moments_μB": {"Cu": 0.63, "Fe": 3.88, "Cr1": -0.76, "Cr2": -1.44, "O1": 0.13, "O2": 0.09, "O3": 0.13, "O4": 0.08, "O5": 0.11, "O6": 0.16, "O7": 0.19}, "list_of_orders": [{"order": "the ground state's order (spins opposed in all of the Cr2–Fe pairs at 3.07 Å, all at 3.24 Å, none of the Cr1–Cr2 pairs at 3.34 Å, none at 3.35 Å, all of the Cr1–Fe pairs at 3.50 Å and all of the Cr2–Fe pairs at 3.63 Å)", "energy_meV_per_magnetic_atom": -31}, {"order": "spins opposed in none of the Cr2–Fe pairs at 3.07 Å, all at 3.24 Å, all of the Cr1–Cr2 pairs at 3.34 Å, all at 3.35 Å, all of the Cr1–Fe pairs at 3.50 Å and all of the Cr2–Fe pairs at 3.63 Å", "energy_meV_per_magnetic_atom": -4.9}, {"order": "parallel spins on Fe, Cr1 and Cr2 with Cu opposed", "energy_meV_per_magnetic_atom": 0}]}, "structure": {"cell": {"a": 4.993, "b": 5.234, "c": 5.271, "alpha": 104.91, "beta": 98.45, "gamma": 99.49}, "sites": [["Cu", "1a", 0, 0, 0], ["Fe", "1a", 0.1008, 0.5935, 0.3609], ["Cr", "1a", 0.4999, 0.4486, 0.8901], ["Cr", "1a", 0.7007, -0.0187, 0.4343], ["O", "1a", 0.2481, 0.3395, 0.0473], ["O", "1a", 0.3629, 0.58, 0.6627], ["O", "1a", 0.35, 0.8715, 0.2829], ["O", "1a", 0.6377, 0.186, 0.7621], ["O", "1a", 0.7875, 0.6945, 0.107], ["O", "1a", 0.8808, 0.2235, 0.3152], ["O", "1a", 0.9219, 0.8282, 0.6168]], "relaxed_in": "r²SCAN+U (U = 2.5 eV on Fe and 1 eV on Cr)", "starting_structure": "a calculated one from the Open Quantum Materials Database"}, "ground_state": {"method": "r²SCAN+U", "program": "dft", "energy_above_hull_meV_per_atom": 90}, "notes_on_the_results": {"notes": ["By their coarse meshes of k-points, the list's energies can be several meV off.", "The crystal's relaxation moved far from the starting structure.", "Spins are opposed in all of the Cr2–Cu pairs at 2.93 Å and in all of the Cr2–Fe pairs at 3.07 Å. The pairs that O bridges at over 140° are Cr–O–Cr at 3.35 Å (141°), all parallel; and Cr–O–Fe at 3.50 Å (157°) and 3.63 Å (153°), all opposed.", "This is the lowest state found from 40 collinear starts. The list's distances and energies, per Cu or Fe or Cr atom, are from rougher runs with fewer k-points, on one structure close to the final one. With the two compared states relaxed and with the full k-points, this state lies 24 meV per Cu or Fe or Cr atom below the state whose large Fe and Cr spins are parallel. The list leaves out further states, from +9.8 up.", "The electrons with a U may settle in several states, and this is the lowest that a search found in this cell.", "The crystal has moments on Cu, which has no U, and in our tests on such compounds the gap in r²SCAN+U was typically a third of HSE06's."]}}